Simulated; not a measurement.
{"material": "amorphous Si₇₄B₂₆ oxynitride with 47% N", "family": "silicate glasses and oxynitrides", "design": {"base": "Si", "second": "B", "second_percent": 26, "third": null, "third_percent": 0, "fourth": null, "fourth_percent": 0, "nitrogen": 47}, "nominal_atomic_percent": {"B": 10.34, "N": 28.31, "O": 31.92, "Si": 29.43}, "method": "One cell of this glass, which learned potentials quenched from the melt and DFT then relaxed. One cell's values scatter about the glass's. Springs kept the hot anions from pairing. So fast a quench leaves more disorder than a real glass has, and the composition may really crystallise or unmix. VASP then calculated the cells in r²SCAN+rVV10 at one k-point, without spin. A cell counts as relaxed if no force is over 0.15 eV/Å. A learned potential proposes how the ions follow a strain or a field, and directions in which it slides are pinned. That can leave one cell's modulus a fifth too high. The moduli are Voigt's averages, an upper bound. Neighbours are counted within 1.32 times the cation's usual distance to its three nearest anions, and their means are over the cations. The mean bond length averages each kind of bond's median. The formation energy is from the elements' crystals and molecules, whose runs had their own cutoff and k-meshes, with no correction. The electrons' responses are plain r²SCAN's. The spectrum is of independent electrons on a finer mesh, with the empty bands raised by HSE06's shift. Tauc's line is fitted where α is 30,000 to 200,000 per cm, and no gap is given where it ends well below the cells' lowest transitions. The index is at 633 nm, from ε∞ in a finite field, with that spectrum's dispersion.", "check_against_measurements": {"summary": "Against measurements on dense films and bulk glasses of oxides and oxynitrides, this method's mean error, and its root-mean-square error in a change, were: density 1% low and 5% (45 cases); Young's modulus 18% low and 21% (29 cases); index 1% high and 3% (34 cases); dielectric constant κ 3% low and 37% (76 cases); Tauc gap 13% low and 23% (31 cases, and 1 with no value). Over amorphous materials of all sorts, they were 1% high and 2% for 50 bond lengths, and 1% high and 13% for 53 coordination numbers. No formation energy or thermal conductivity was compared.", "properties": {"density": {"bar": "met", "least_change_taken_as_resolved": "12%"}, "Young's modulus": {"bar": "missed, with an error in a change of 21% (23% among films), against a bar of 11% and 64% for predicting no change", "least_change_taken_as_resolved": "26%"}, "refractive index": {"bar": "missed, with an error in a change of 4.1% among films, against a bar of 3.5% and 19% for predicting no change", "least_change_taken_as_resolved": "7%"}, "dielectric constant κ": {"bar": "missed, with an error in a change of 37% (45% among films), against a bar of 15% and 90% for predicting no change", "least_change_taken_as_resolved": "57%"}, "Tauc gap": {"bar": "missed, with an error in a change of 23%, against a bar of 9% and 39% for predicting no change", "least_change_taken_as_resolved": "26%"}, "mean bond length": {"bar": "missed, with an error in a change of 2.7% among films, against a bar of 2% and 22% for predicting no change", "least_change_taken_as_resolved": "4%"}, "mean coordination number": {"bar": "missed, with an error in a change of 13% (15% among films), against a bar of 10% and 69% for predicting no change", "least_change_taken_as_resolved": "17%"}}}, "caution": "Some of these results are doubtful; see the notes after them.", "atoms_in_the_cell": {"B": 10, "N": 28, "O": 31, "Si": 29}, "density_g_per_cm3": 2.656, "youngs_modulus_gpa": 158.647, "mean_coordination": 3.769, "mean_bond_length_angstrom": 1.633, "formation_energy_ev_per_atom": -1.89, "bulk_modulus_gpa": 105.396, "shear_modulus_gpa": 63.503, "failures": [], "structure_from_the_learned_potential": {"cubic_cell_side_angstrom": 10.435, "positions_angstrom": {"B": [[0.827, 8.0, 1.934], [0.699, 0.779, 5.68], [0.865, 7.921, 4.67], [0.828, 8.766, 9.03], [3.561, 7.859, 5.077], [4.475, 3.133, 3.733], [4.724, 0.806, 7.752], [7.101, 0.336, 7.572], [9.347, 4.809, 8.881], [8.617, 7.645, 5.673]], "N": [[0.361, 6.753, 1.298], [9.674, 2.815, 3.255], [1.899, 2.886, 2.267], [5.73, 2.953, 4.515], [7.255, 0.929, 6.255], [7.885, 4.759, 8.807], [2.46, 3.58, 7.596], [1.747, 5.023, 9.817], [4.594, 1.642, 6.6], [6.469, 5.538, 3.773], [0.597, 7.808, 3.31], [4.483, 7.977, 3.962], [10.387, 8.381, 7.997], [10.252, 1.106, 1.612], [7.565, 8.662, 5.381], [0.494, 10.201, 9.338], [6.087, 5.178, 6.456], [8.581, 6.581, 6.722], [9.912, 0.182, 6.286], [3.481, 0.937, 8.427], [1.946, 2.292, 10.244], [0.929, 0.96, 4.251], [10.255, 3.733, 8.422], [1.691, 7.798, 9.648], [4.559, 7.857, 6.226], [8.172, 10.23, 8.387], [5.514, 10.38, 4.564], [10.101, 7.795, 5.483]], "O": [[8.174, 3.939, 5.287], [8.902, 9.585, 0.522], [6.642, 0.467, 0.043], [7.666, 5.126, 1.217], [4.236, 1.702, 0.543], [3.928, 4.001, 10.223], [7.022, 8.258, 10.042], [9.84, 6.027, 9.33], [10.224, 3.696, 0.591], [4.435, 7.985, 9.655], [5.131, 9.446, 1.932], [3.013, 9.963, 0.171], [9.991, 5.312, 3.749], [3.869, 5.783, 8.031], [3.321, 2.728, 4.446], [6.527, 3.052, 0.139], [8.395, 7.092, 2.636], [8.689, 0.236, 3.881], [5.786, 5.677, 10.061], [0.91, 5.829, 7.052], [0.318, 3.673, 5.669], [5.837, 0.107, 8.101], [5.875, 7.052, 1.713], [4.366, 3.482, 2.386], [1.69, 1.224, 6.516], [5.971, 1.358, 2.337], [3.379, 0.656, 2.988], [6.227, 6.968, 8.053], [0.95, 9.226, 1.387], [2.189, 7.921, 5.217], [3.275, 7.647, 1.476]], "Si": [[6.973, 4.595, 10.301], [10.243, 7.02, 7.002], [4.958, 0.23, 2.969], [2.321, 1.786, 3.538], [10.392, 10.223, 0.573], [9.602, 3.939, 4.514], [2.985, 0.999, 9.986], [0.812, 6.382, 10.159], [5.799, 1.467, 5.428], [7.341, 5.73, 7.488], [3.264, 3.121, 1.098], [8.367, 10.305, 5.424], [0.23, 2.769, 1.834], [5.74, 8.686, 5.076], [5.934, 1.695, 0.764], [4.657, 7.935, 2.297], [0.873, 4.181, 7.101], [2.973, 1.987, 7.139], [9.822, 10.029, 7.932], [3.078, 8.368, 0.016], [7.641, 9.743, 9.98], [7.076, 6.126, 2.412], [3.138, 4.626, 8.916], [9.901, 1.11, 3.297], [9.916, 6.585, 2.781], [0.873, 3.515, 9.792], [4.978, 6.399, 7.011], [6.612, 4.411, 4.918], [5.847, 7.247, 9.698]]}}, "structure_relaxed_by_dft": {"cubic_cell_side_angstrom": 10.422, "positions_angstrom": {"B": [[0.832, 7.991, 1.931], [0.703, 0.769, 5.667], [0.857, 7.925, 4.667], [0.836, 8.753, 9.011], [3.547, 7.86, 5.077], [4.477, 3.141, 3.727], [4.718, 0.8, 7.746], [7.096, 0.336, 7.568], [9.335, 4.79, 8.861], [8.596, 7.64, 5.668]], "N": [[0.354, 6.747, 1.282], [9.654, 2.807, 3.253], [1.895, 2.895, 2.261], [5.731, 2.956, 4.506], [7.253, 0.93, 6.252], [7.874, 4.742, 8.803], [2.463, 3.578, 7.575], [1.74, 5.013, 9.8], [4.599, 1.644, 6.594], [6.454, 5.555, 3.783], [0.614, 7.784, 3.305], [4.463, 7.973, 3.956], [10.38, 8.37, 7.982], [10.233, 1.115, 1.602], [7.545, 8.658, 5.386], [0.51, 10.201, 9.317], [6.07, 5.172, 6.454], [8.558, 6.574, 6.721], [9.905, 0.184, 6.28], [3.471, 0.939, 8.412], [1.945, 2.292, 10.236], [0.922, 0.948, 4.24], [10.245, 3.718, 8.4], [1.694, 7.784, 9.626], [4.556, 7.847, 6.221], [8.167, 10.22, 8.385], [5.5, 10.366, 4.558], [10.075, 7.782, 5.469]], "O": [[8.164, 3.942, 5.291], [8.911, 9.57, 0.518], [6.64, 0.457, 0.064], [7.662, 5.116, 1.227], [4.229, 1.696, 0.542], [3.926, 4.003, 10.208], [7.027, 8.239, 10.045], [9.824, 6.023, 9.285], [10.202, 3.704, 0.589], [4.437, 7.97, 9.645], [5.124, 9.43, 1.925], [3.023, 9.946, 0.169], [9.975, 5.305, 3.742], [3.857, 5.783, 8.025], [3.321, 2.723, 4.442], [6.52, 3.041, 0.152], [8.383, 7.095, 2.638], [8.674, 0.226, 3.873], [5.78, 5.66, 10.051], [0.907, 5.814, 7.021], [0.322, 3.652, 5.651], [5.83, 0.095, 8.095], [5.861, 7.041, 1.702], [4.364, 3.498, 2.379], [1.693, 1.22, 6.502], [5.951, 1.361, 2.349], [3.362, 0.65, 2.979], [6.223, 6.966, 8.053], [0.958, 9.219, 1.384], [2.177, 7.932, 5.232], [3.264, 7.622, 1.472]], "Si": [[6.968, 4.58, 10.295], [10.222, 7.004, 6.99], [4.941, 0.222, 2.967], [2.311, 1.788, 3.531], [10.396, 10.218, 0.566], [9.587, 3.934, 4.508], [2.97, 0.991, 9.968], [0.804, 6.374, 10.129], [5.8, 1.465, 5.421], [7.328, 5.716, 7.487], [3.263, 3.123, 1.097], [8.355, 10.289, 5.424], [0.224, 2.778, 1.833], [5.731, 8.68, 5.074], [5.922, 1.685, 0.773], [4.642, 7.922, 2.297], [0.877, 4.166, 7.084], [2.981, 1.987, 7.115], [9.819, 10.017, 7.921], [3.075, 8.35, 0.014], [7.64, 9.725, 9.974], [7.068, 6.126, 2.411], [3.13, 4.619, 8.9], [9.882, 1.102, 3.287], [9.906, 6.577, 2.769], [0.864, 3.506, 9.773], [4.97, 6.401, 7.016], [6.6, 4.415, 4.916], [5.848, 7.233, 9.704]]}}, "notes_on_the_results": {"known_limit": "Over the 6 cells of amorphous Si₇₄B₂₆ oxynitride with 47% N, 6 of the 62 B atoms have only two neighbours. The learned potential's fast quench often leaves such atoms, so boron's coordination here, and the properties that depend on it, needn't be a real glass's."}, "run_times": ["melt and quench on the learned potential PET-MAD-S 1.6 (with VASP's single points, to correct its pressure), 6 runs (98 to 103 atoms): 2,942 to 7,975 s each on 4 vCPUs (AMD EPYC, Intel Xeon).", "r²SCAN+rVV10 relaxation in VASP, 6 runs (98 to 103 atoms): 230 to 514 s each on 16 vCPUs (AMD EPYC).", "r²SCAN response to a field in VASP, 4 runs (98 to 103 atoms): 885 to 1,419 s each on 16 vCPUs (AMD EPYC).", "r²SCAN+rVV10 force constants in VASP, 4 runs (98 to 103 atoms): 356 to 601 s each on 16 vCPUs (AMD EPYC).", "r²SCAN+rVV10 elastic constants in VASP, 6 runs (98 to 103 atoms): 553 to 1,017 s each on 16 vCPUs (AMD EPYC, Intel Xeon).", "HSE06 levels in VASP, 4 runs (98 to 103 atoms): 78 to 145 s each on 16 vCPUs (AMD EPYC, Intel Xeon).", "r²SCAN optical spectrum in VASP, 4 runs (98 to 103 atoms): 316 to 578 s each on 16 vCPUs (AMD EPYC)."]}